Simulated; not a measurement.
{"formula": "Y2CoRuAl", "space_group": "Imm2", "property": "relaxed structure and formation energy", "method": {"name": "r²SCAN", "program": "dft", "known_error": "On magnetic metals in our tests, it missed measured formation enthalpies by 0.08 eV per atom and volumes by 2% on average. Its competing phases and elements may have used any of our builds. Put on one zero, their energies agreed within 0.13 meV per atom in nine of ten, but about one magnetic run in fifty ended in another state."}, "notes": ["A learned potential took the relaxation's first steps, and DFT finished it. No distortion of lower symmetry was looked for, except any that an order of spins or orbitals brings, so the crystal may be unstable against one.", "The hull is built from a list of measured and predicted phases of these elements, in the same method. Most of those were relaxed by a learned potential and then loosely by DFT, which in a few left the potential's cell as it was.", "In our tests the cohesive energies of 22 transition metals missed by 0.4 eV per atom on average, and a compound carries its elements' errors in proportion.", "The states at the Fermi level are averaged over about 0.1 eV.", "Our list of phases has no other structure of this formula, so none was compared.", "r²SCAN puts the magnetic metals Cr, Fe and Co too low in energy beside many of their compounds, so one that has been made can seem unstable, most of all where that element is among its competing phases. In our tests, the formation energies of CoSb, Co₂P, Zr₂Co, HfCo₂, FeGe, FeSi and Cr₃Si lay about 0.1 to 0.2 eV per atom above measured ones, but those of Pt's alloys with Cr or Fe (CrPt₃, FePt, FePt₃ and Fe₃Pt) lay about as far below.", "r²SCAN can give a metal moments that are too large, or that the real one lacks, and can choose the wrong order."], "caution": "Some of these results are doubtful; see the notes after them.", "values": {"formation_energy_eV_per_atom": -0.401, "energy_above_hull_meV_per_atom": 37, "cohesive_energy_eV_per_atom": 4.97, "band_gap_eV": 0.0, "states_at_fermi_level_per_eV_per_atom": 0.51, "unenhanced_sommerfeld_coefficient_mJ_per_K2_per_mol_of_atoms": 1.2, "density_g_per_cm3": 6.21, "volume_Å3_per_atom": 19.51, "magnetic_order": "antiferromagnetic", "kind_of_order_is_decided_in_this_method": true, "net_moment_μB_per_formula_unit": 0.0, "dimensions_of_bonding": 3, "is_polar": true, "nearest_neighbours_Å": {"Co–Ru": 2.41, "Co–Al": 2.54, "Y–Co": 2.93}, "neighbours": {"Y": "3 Co (1 at 2.93 and 2 at 3.00 Å), 3 Ru (2 at 2.93 and 1 at 3.02 Å), 4 Al (2 at 3.25, 1 at 3.26 and 1 at 3.31 Å) and 5 Y (4 at 3.53 and 1 at 3.54 Å)", "Co": "1 Ru at 2.41 Å, 2 Al at 2.54 Å and 6 Y (2 at 2.93 and 4 at 3.00 Å)", "Ru": "1 Co at 2.41 Å, 2 Al at 2.62 Å and 6 Y (4 at 2.93 and 2 at 3.02 Å)", "Al": "2 Co at 2.54 Å, 2 Ru at 2.62 Å and 8 Y (4 at 3.25, 2 at 3.26 and 2 at 3.31 Å) [icosahedron]"}, "lowest_mixture_of_other_formulas": [{"formula": "Y5Ru3Al2", "space_group": "I2_13", "share_of_atoms": 0.5, "formation_energy_eV_per_atom": -0.502, "structure_is_by_analogy": true}, {"formula": "Y3Co8", "space_group": "Im-3m", "share_of_atoms": 0.275, "formation_energy_eV_per_atom": -0.14, "structure_is_by_analogy": true}, {"formula": "Y6Ru5Al7", "space_group": "P6_3/mcm", "share_of_atoms": 0.113, "formation_energy_eV_per_atom": -0.647, "structure_is_by_analogy": true}, {"formula": "Y2RuAl3", "space_group": "P6_3/mmc", "share_of_atoms": 0.113, "formation_energy_eV_per_atom": -0.673, "structure_is_by_analogy": true}], "energy_above_that_mixture_meV_per_atom": 37}, "structure": {"cell": {"a": 4.098, "b": 8.599, "c": 5.537}, "sites": [["Y", "4d", 0, 0.2941, 0], ["Co", "2a", 0, 0, 0.2662], ["Ru", "2a", 0, 0, 0.7008], ["Al", "2b", 0, 0.5, 0.4949]], "relaxed_in": "r²SCAN", "before_relaxation": {"source": "a calculated one from the Open Quantum Materials Database", "space_group": "Imm2", "cell": {"a": 4.048, "b": 8.537, "c": 5.61}, "sites": [["Y", "4d", 0, 0.2937, 0], ["Co", "2a", 0, 0, 0.2668], ["Ru", "2a", 0, 0, 0.708], ["Al", "2b", 0, 0.5, 0.5014]]}}, "notes_on_the_results": {"notes": ["The formation energy is relative to hcp Y (ferromagnetic in r²SCAN, unlike the real metal; the moments lower that metal by about 40 meV per Y atom), ferromagnetic fcc Co (lower in r²SCAN than its usual form), hcp Ru and fcc Al.", "In its magnetic order, a distortion shifts atoms by up to 0.01 Å, which is averaged out in the structure that is given."]}, "run_times": {"relaxation_and_ground_state": ["The learned potential PET-OMat, first guess at the structure, which DFT may not use (5 atoms): 8 s on 4 vCPUs (Intel Xeon).", "r²SCAN single point, 9 runs: from 10 s (5 atoms, 96 k-points, spin-polarised) to 46 s (5 atoms, 864 k-points, spin-polarised) on 4 vCPUs (AMD EPYC), summing to 3.3 min.", "r²SCAN single point, 7 runs (spin-polarised): from 12 s (10 atoms, 216 k-points, light settings) to 24 s (10 atoms, 432 k-points) on 16 vCPUs (AMD EPYC), summing to 1.9 min.", "r²SCAN relaxation, 2 runs (spin-polarised): 26 s (5 atoms, 576 k-points, 8 steps) and 27 s (10 atoms, 216 k-points, 6 steps) on 16 vCPUs (AMD EPYC).", "r²SCAN relaxation (5 atoms, 432 k-points, 6 steps): 28 s on 4 vCPUs (AMD EPYC).", "r²SCAN single point with band energies (10 atoms, 432 k-points, bands at 294 k-points, spin-polarised): 39 s on 16 vCPUs (AMD EPYC).", "Together these used 71 vCPU-minutes."]}}